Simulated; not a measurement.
{"material": "amorphous Mg₀.₅Si₀.₅O₁.₂₉N₀.₁₄ on 4H-SiC", "family": "amorphous insulators on GaN and silicon carbide", "design": {"channel": "4H-SiC", "host": "Si", "guest": "Mg", "share": 0.5, "nitrogen": 0.1}, "what": "one periodic stack of amorphous Mg₀.₅Si₀.₅O₁.₂₉N₀.₁₄ and 4H-SiC(0001), with two interfaces", "formula": "Mg24C120H24N8O72Si144", "method": "Quenched from the melt with the learned potential PET-MAD, and partly relaxed in r²SCAN with the channel's inner planes held. The barriers use this stack's line-up, HSE06 edges for the channel, and dielectric-dependent PBE0 edges for the vibrating glass. The channel is two mirrored halves, whose backs are capped with hydrogen and face each other across a gap.", "check_against_measurements": {"summary": "Barriers for holes were compared with 18 photoemission values from three groups, mostly of simple oxides on GaN. A change of insulator within one group's values was 0.63 eV off, against 1.03 eV for predicting no change, but among the metal oxides alone it was hardly better than predicting no change. Barriers for electrons failed the same check (1.6 eV off, no better than no change), and oxynitrides, the interface's own dipole and the other properties are unchecked.", "properties": {"barrier for holes": {"bar": "missed, with an error in a change of 0.63 eV, where 0.5 was allowed and predicting no change gives 1.03", "least_change_taken_as_resolved": "0.65 eV"}}, "failed": {"barrier for electrons": "an error in a change of 1.63 eV, against a bar of 0.50 and 1.60 for predicting no change"}}, "known_limit": "Against 12 measured cases on GaN and SiC, ten of this method's conduction edges were within about 0.8 eV, as often high as low. MgO's was about 3 eV too low, and that of an oxide of Al and Ti 1.5 eV too high. So a change in the barrier for electrons between insulators was no better than predicting none.", "caveats": ["By our own rule, a cell is partly crystallised if its cations' strongest Bragg peak is over half a perfect crystal's. Glassy ones have 0.15 to 0.4 of it, and some lie between.", "The hybrid's gaps of these glasses can miss those of real films by about 2 eV either way. Silica's is 9.9 eV against a measured 8.9 (Afanas'ev and Stesmans, 2000), and MgO's barriers on GaN are 2.3 eV for holes and 0.1 for electrons, against a measured 1.2 and 2.8 (Supardan and colleagues, 2019)."], "why_null": "On GaN, this method put the conduction edge about 3 eV too low for MgO, and 1.5 eV too high for an oxide of Al and Ti, so it gives no barrier for electrons for insulators like those.", "against_photoemission": "This very pair wasn't compared. In the check's SiO₂ on 4H-SiC, the insulator's conduction edge over the channel's valence edge is 0.13 eV above one group's measured value, and the barrier for holes is 0.88 eV above one group's measured value. Nitrogen moves the valence edge, and this design may miss by another amount.", "quench_ps": 13.8, "partly_crystallised": false, "strongest_bragg_peak_of_the_cations": 0.14, "barriers_ev": {"electrons": null, "holes": 2.499}, "r2scan_gap_at_one_k_point_ev": 2.541, "largest_force_left_ev_angstrom": 0.086, "structure_from_learned_potential": {"lattice_angstrom": [[9.228, 5.328, 0.0], [-9.228, 5.328, 0.0], [0.0, 0.0, 45.644]], "sites_fractional": [["Si", 0.9977, 0.5, 0.6028], ["Si", 0.1667, 0.8407, 0.6019], ["Si", 0.9953, 0.004, 0.5984], ["Si", 0.1658, 0.3364, 0.601], ["Si", 0.3306, 0.667, 0.6017], ["Si", 0.335, 0.167, 0.5998], ["Si", 0.4935, 0.5002, 0.6005], ["Si", 0.6621, 0.8327, 0.6004], ["Si", 0.5019, 0.0004, 0.6003], ["Si", 0.6675, 0.3479, 0.6046], ["Si", 0.8328, 0.6691, 0.5991], ["Si", 0.8328, 0.1715, 0.5987], ["C", 0.164, 0.6706, 0.5888], ["C", 0.3344, 0.0009, 0.5868], ["C", 0.1668, 0.1683, 0.5869], ["C", 0.3292, 0.5013, 0.5862], ["C", 0.4974, 0.833, 0.5865], ["C", 0.4992, 0.3354, 0.5874], ["C", 0.6644, 0.6669, 0.5865], ["C", 0.8284, 0.0017, 0.5857], ["C", 0.6661, 0.175, 0.5887], ["C", 0.834, 0.5032, 0.5872], ["C", 0.9994, 0.838, 0.5871], ["C", 0.0002, 0.3364, 0.5862], ["Si", 0.166, 0.6673, 0.5463], ["Si", 0.3335, 0.9997, 0.5453], ["Si", 0.167, 0.1675, 0.5452], ["Si", 0.3322, 0.5001, 0.5453], ["Si", 0.4993, 0.8328, 0.5453], ["Si", 0.5004, 0.3337, 0.5458], ["Si", 0.6658, 0.6663, 0.5453], ["Si", 0.8322, 0.0001, 0.5447], ["Si", 0.6666, 0.1692, 0.546], ["Si", 0.8332, 0.4998, 0.5458], ["Si", 0.0001, 0.8339, 0.5452], ["Si", 0.0004, 0.3344, 0.5453], ["C", 0.1667, 0.5, 0.5316], ["C", 0.3333, 0.8333, 0.5316], ["C", 0.1667, 1.0, 0.5316], ["C", 0.3333, 0.3333, 0.5316], ["C", 0.5, 0.6667, 0.5316], ["C", 0.5, 0.1667, 0.5316], ["C", 0.6667, 0.5, 0.5316], ["C", 0.8333, 0.8333, 0.5316], ["C", 0.6667, 1.0, 0.5316], ["C", 0.8333, 0.3333, 0.5316], ["C", 0.0, 0.6667, 0.5316], ["C", 0.0, 0.1667, 0.5316], ["Si", 0.1667, 0.5, 0.4901], ["Si", 0.3333, 0.8333, 0.4901], ["Si", 0.1667, 1.0, 0.4901], ["Si", 0.3333, 0.3333, 0.4901], ["Si", 0.5, 0.6667, 0.4901], ["Si", 0.5, 0.1667, 0.4901], ["Si", 0.6667, 0.5, 0.4901], ["Si", 0.8333, 0.8333, 0.4901], ["Si", 0.6667, 1.0, 0.4901], ["Si", 0.8333, 0.3333, 0.4901], ["Si", 0.0, 0.6667, 0.4901], ["Si", 0.0, 0.1667, 0.4901], ["C", 0.1667, 0.6667, 0.4763], ["C", 0.3333, 0.0, 0.4763], ["C", 0.1667, 0.1667, 0.4763], ["C", 0.3333, 0.5, 0.4763], ["C", 0.5, 0.8333, 0.4763], ["C", 0.5, 0.3333, 0.4763], ["C", 0.6667, 0.6667, 0.4763], ["C", 0.8333, 0.0, 0.4763], ["C", 0.6667, 0.1667, 0.4763], ["C", 0.8333, 0.5, 0.4763], ["C", 0.0, 0.8333, 0.4763], ["C", 0.0, 0.3333, 0.4763], ["Si", 0.1667, 0.6667, 0.4349], ["Si", 0.3333, 0.0, 0.4349], ["Si", 0.1667, 0.1667, 0.4349], ["Si", 0.3333, 0.5, 0.4349], ["Si", 0.5, 0.8333, 0.4349], ["Si", 0.5, 0.3333, 0.4349], ["Si", 0.6667, 0.6667, 0.4349], ["Si", 0.8333, 0.0, 0.4349], ["Si", 0.6667, 0.1667, 0.4349], ["Si", 0.8333, 0.5, 0.4349], ["Si", 0.0, 0.8333, 0.4349], ["Si", 0.0, 0.3333, 0.4349], ["C", 1.0, 0.5, 0.4212], ["C", 0.1667, 0.8333, 0.4212], ["C", 0.0, 0.0, 0.4212], ["C", 0.1667, 0.3333, 0.4212], ["C", 0.3333, 0.6667, 0.4212], ["C", 0.3333, 0.1667, 0.4212], ["C", 0.5, 0.5, 0.4212], ["C", 0.6667, 0.8333, 0.4212], ["C", 0.5, 1.0, 0.4212], ["C", 0.6667, 0.3333, 0.4212], ["C", 0.8333, 0.6667, 0.4212], ["C", 0.8333, 0.1667, 0.4212], ["Si", 1.0, 0.5, 0.3797], ["Si", 0.1667, 0.8333, 0.3797], ["Si", 0.0, 0.0, 0.3797], ["Si", 0.1667, 0.3333, 0.3797], ["Si", 0.3333, 0.6667, 0.3797], ["Si", 0.3333, 0.1667, 0.3797], ["Si", 0.5, 0.5, 0.3797], ["Si", 0.6667, 0.8333, 0.3797], ["Si", 0.5, 1.0, 0.3797], ["Si", 0.6667, 0.3333, 0.3797], ["Si", 0.8333, 0.6667, 0.3797], ["Si", 0.8333, 0.1667, 0.3797], ["C", 0.1667, 0.6667, 0.3659], ["C", 0.3333, 0.0, 0.3659], ["C", 0.1667, 0.1667, 0.3659], ["C", 0.3333, 0.5, 0.3659], ["C", 0.5, 0.8333, 0.3659], ["C", 0.5, 0.3333, 0.3659], ["C", 0.6667, 0.6667, 0.3659], ["C", 0.8333, 0.0, 0.3659], ["C", 0.6667, 0.1667, 0.3659], ["C", 0.8333, 0.5, 0.3659], ["C", 0.0, 0.8333, 0.3659], ["C", 0.0, 0.3333, 0.3659], ["H", 0.1667, 0.6667, 0.3425], ["H", 0.3333, 0.0, 0.3425], ["H", 0.1667, 0.1667, 0.3425], ["H", 0.3333, 0.5, 0.3425], ["H", 0.5, 0.8333, 0.3425], ["H", 0.5, 0.3333, 0.3425], ["H", 0.6667, 0.6667, 0.3425], ["H", 0.8333, 0.0, 0.3425], ["H", 0.6667, 0.1667, 0.3425], ["H", 0.8333, 0.5, 0.3425], ["H", 0.0, 0.8333, 0.3425], ["H", 0.0, 0.3333, 0.3425], ["Si", 0.0008, 0.5054, 0.0032], ["Si", 0.1636, 0.8433, 0.9984], ["Si", 0.9945, 0.0012, 0.9985], ["Si", 0.1657, 0.3387, 0.9992], ["Si", 0.3358, 0.6758, 0.9989], ["Si", 0.3388, 0.1722, 0.0], ["Si", 0.504, 0.4992, 0.9992], ["Si", 0.6707, 0.8347, 0.001], ["Si", 0.5049, 0.0005, 0.9996], ["Si", 0.6677, 0.3342, 0.9993], ["Si", 0.8351, 0.6671, 0.9994], ["Si", 0.8383, 0.1735, 0.0046], ["C", 0.1685, 0.6756, 0.0127], ["C", 0.3362, 0.0021, 0.0124], ["C", 0.1663, 0.1692, 0.0114], ["C", 0.3353, 0.5048, 0.0113], ["C", 0.5027, 0.8352, 0.0138], ["C", 0.5026, 0.3352, 0.0149], ["C", 0.6674, 0.6667, 0.0136], ["C", 0.8342, 0.0033, 0.0149], ["C", 0.6665, 0.1675, 0.0141], ["C", 0.8324, 0.5, 0.0147], ["C", 0.9992, 0.8384, 0.0135], ["C", 0.0053, 0.34, 0.0162], ["Si", 0.1673, 0.6691, 0.0549], ["Si", 0.3338, 0.0002, 0.0547], ["Si", 0.1664, 0.167, 0.0543], ["Si", 0.3338, 0.5009, 0.0543], ["Si", 0.5003, 0.8335, 0.0552], ["Si", 0.5008, 0.3339, 0.0554], ["Si", 0.6666, 0.6661, 0.055], ["Si", 0.8337, 0.9999, 0.0558], ["Si", 0.6657, 0.1667, 0.0555], ["Si", 0.8324, 0.4997, 0.0555], ["Si", 0.9999, 0.8344, 0.0548], ["Si", 0.0014, 0.3346, 0.0565], ["C", 0.1667, 0.5, 0.0688], ["C", 0.3333, 0.8333, 0.0688], ["C", 0.1667, 1.0, 0.0688], ["C", 0.3333, 0.3333, 0.0688], ["C", 0.5, 0.6667, 0.0688], ["C", 0.5, 0.1667, 0.0688], ["C", 0.6667, 0.5, 0.0688], ["C", 0.8333, 0.8333, 0.0688], ["C", 0.6667, 1.0, 0.0688], ["C", 0.8333, 0.3333, 0.0688], ["C", 0.0, 0.6667, 0.0688], ["C", 0.0, 0.1667, 0.0688], ["Si", 0.1667, 0.5, 0.1103], ["Si", 0.3333, 0.8333, 0.1103], ["Si", 0.1667, 1.0, 0.1103], ["Si", 0.3333, 0.3333, 0.1103], ["Si", 0.5, 0.6667, 0.1103], ["Si", 0.5, 0.1667, 0.1103], ["Si", 0.6667, 0.5, 0.1103], ["Si", 0.8333, 0.8333, 0.1103], ["Si", 0.6667, 1.0, 0.1103], ["Si", 0.8333, 0.3333, 0.1103], ["Si", 0.0, 0.6667, 0.1103], ["Si", 0.0, 0.1667, 0.1103], ["C", 0.1667, 0.6667, 0.1241], ["C", 0.3333, 0.0, 0.1241], ["C", 0.1667, 0.1667, 0.1241], ["C", 0.3333, 0.5, 0.1241], ["C", 0.5, 0.8333, 0.1241], ["C", 0.5, 0.3333, 0.1241], ["C", 0.6667, 0.6667, 0.1241], ["C", 0.8333, 0.0, 0.1241], ["C", 0.6667, 0.1667, 0.1241], ["C", 0.8333, 0.5, 0.1241], ["C", 0.0, 0.8333, 0.1241], ["C", 0.0, 0.3333, 0.1241], ["Si", 0.1667, 0.6667, 0.1655], ["Si", 0.3333, 0.0, 0.1655], ["Si", 0.1667, 0.1667, 0.1655], ["Si", 0.3333, 0.5, 0.1655], ["Si", 0.5, 0.8333, 0.1655], ["Si", 0.5, 0.3333, 0.1655], ["Si", 0.6667, 0.6667, 0.1655], ["Si", 0.8333, 0.0, 0.1655], ["Si", 0.6667, 0.1667, 0.1655], ["Si", 0.8333, 0.5, 0.1655], ["Si", 0.0, 0.8333, 0.1655], ["Si", 0.0, 0.3333, 0.1655], ["C", 1.0, 0.5, 0.1792], ["C", 0.1667, 0.8333, 0.1792], ["C", 0.0, 0.0, 0.1792], ["C", 0.1667, 0.3333, 0.1792], ["C", 0.3333, 0.6667, 0.1792], ["C", 0.3333, 0.1667, 0.1792], ["C", 0.5, 0.5, 0.1792], ["C", 0.6667, 0.8333, 0.1792], ["C", 0.5, 1.0, 0.1792], ["C", 0.6667, 0.3333, 0.1792], ["C", 0.8333, 0.6667, 0.1792], ["C", 0.8333, 0.1667, 0.1792], ["Si", 1.0, 0.5, 0.2207], ["Si", 0.1667, 0.8333, 0.2207], ["Si", 0.0, 0.0, 0.2207], ["Si", 0.1667, 0.3333, 0.2207], ["Si", 0.3333, 0.6667, 0.2207], ["Si", 0.3333, 0.1667, 0.2207], ["Si", 0.5, 0.5, 0.2207], ["Si", 0.6667, 0.8333, 0.2207], ["Si", 0.5, 1.0, 0.2207], ["Si", 0.6667, 0.3333, 0.2207], ["Si", 0.8333, 0.6667, 0.2207], ["Si", 0.8333, 0.1667, 0.2207], ["C", 0.1667, 0.6667, 0.2345], ["C", 0.3333, 0.0, 0.2345], ["C", 0.1667, 0.1667, 0.2345], ["C", 0.3333, 0.5, 0.2345], ["C", 0.5, 0.8333, 0.2345], ["C", 0.5, 0.3333, 0.2345], ["C", 0.6667, 0.6667, 0.2345], ["C", 0.8333, 0.0, 0.2345], ["C", 0.6667, 0.1667, 0.2345], ["C", 0.8333, 0.5, 0.2345], ["C", 0.0, 0.8333, 0.2345], ["C", 0.0, 0.3333, 0.2345], ["H", 0.1667, 0.6667, 0.2579], ["H", 0.3333, 0.0, 0.2579], ["H", 0.1667, 0.1667, 0.2579], ["H", 0.3333, 0.5, 0.2579], ["H", 0.5, 0.8333, 0.2579], ["H", 0.5, 0.3333, 0.2579], ["H", 0.6667, 0.6667, 0.2579], ["H", 0.8333, 0.0, 0.2579], ["H", 0.6667, 0.1667, 0.2579], ["H", 0.8333, 0.5, 0.2579], ["H", 0.0, 0.8333, 0.2579], ["H", 0.0, 0.3333, 0.2579], ["O", 0.2399, 0.3234, 0.9012], ["Mg", 0.6166, 0.4838, 0.8876], ["O", 0.5098, 0.9939, 0.6357], ["Si", 0.0156, 0.0366, 0.6976], ["Si", 0.9399, 0.2273, 0.8489], ["Mg", 0.8947, 0.4106, 0.8835], ["Mg", 0.4375, 0.4642, 0.774], ["O", 0.6387, 0.1299, 0.7994], ["O", 0.325, 0.6921, 0.7547], ["O", 0.9185, 0.3759, 0.6993], ["Si", 0.4594, 0.3232, 0.8405], ["O", 0.83, 0.1449, 0.7607], ["O", 0.6075, 0.3136, 0.8377], ["O", 0.9146, 0.2595, 0.8144], ["O", 0.0493, 0.3876, 0.8626], ["Mg", 0.1859, 0.1572, 0.8231], ["Mg", 0.4513, 0.874, 0.7773], ["Si", 0.3197, 0.2326, 0.8974], ["N", 0.9849, 0.0976, 0.8478], ["O", 0.3602, 0.1871, 0.9645], ["Si", 0.9391, 0.9276, 0.8401], ["N", 0.326, 0.1863, 0.8603], ["O", 0.7889, 0.1896, 0.8669], ["Si", 0.1792, 0.166, 0.7515], ["O", 0.5437, 0.5448, 0.7351], ["O", 0.4858, 0.8312, 0.6849], ["O", 0.9126, 0.3445, 0.9223], ["O", 0.8575, 0.2021, 0.969], ["O", 0.8114, 0.385, 0.78], ["O", 0.8364, 0.8678, 0.8099], ["Mg", 0.4943, 0.6633, 0.6606], ["O", 0.9748, 0.0148, 0.6351], ["O", 0.8793, 0.8762, 0.6977], ["Mg", 0.4601, 0.612, 0.8251], ["Mg", 0.9602, 0.2649, 0.7273], ["O", 0.7923, 0.0395, 0.9238], ["O", 0.1562, 0.8715, 0.9627], ["O", 0.2967, 0.5064, 0.795], ["O", 0.3288, 0.9657, 0.7888], ["O", 0.4251, 0.9626, 0.7373], ["Si", 0.2064, 0.55, 0.7725], ["Mg", 0.1576, 0.8136, 0.8096], ["Si", 0.4299, 0.84, 0.94], ["O", 0.0688, 0.8129, 0.9038], ["Mg", 0.6181, 0.1361, 0.8428], ["N", 0.6583, 0.324, 0.9613], ["O", 0.3435, 0.4863, 0.6903], ["O", 0.6853, 0.8411, 0.9656], ["Mg", 0.8357, 0.5089, 0.9415], ["Si", 0.418, 0.4284, 0.7138], ["Mg", 0.5857, 0.288, 0.7927], ["O", 0.108, 0.1404, 0.7833], ["O", 0.141, 0.6386, 0.6956], ["O", 0.659, 0.8266, 0.6359], ["O", 0.1697, 0.8724, 0.6378], ["Si", 0.7714, 0.7226, 0.788], ["N", 0.151, 0.3191, 0.6392], ["N", 0.682, 0.3825, 0.642], ["O", 0.2292, 0.0646, 0.9121], ["Si", 0.398, 0.806, 0.847], ["Si", 0.9949, 0.1717, 0.6483], ["O", 0.0828, 0.4216, 0.7538], ["O", 0.6373, 0.1311, 0.6853], ["Mg", 0.7969, 0.2981, 0.6626], ["O", 0.7956, 0.8032, 0.7569], ["O", 0.5226, 0.9529, 0.8628], ["O", 0.838, 0.6783, 0.6356], ["Si", 0.9374, 0.5543, 0.773], ["O", 0.8843, 0.6566, 0.7902], ["Mg", 0.3293, 0.7724, 0.7148], ["Si", 0.991, 0.3467, 0.9523], ["Si", 0.8928, 0.7383, 0.8968], ["Mg", 0.2454, 0.4673, 0.8771], ["O", 0.4551, 0.3205, 0.696], ["O", 0.4958, 0.4804, 0.854], ["O", 0.5254, 0.8198, 0.9168], ["O", 0.506, 0.4718, 0.9638], ["O", 0.2529, 0.8192, 0.8464], ["O", 0.6095, 0.607, 0.7973], ["Si", 0.2473, 0.0145, 0.6597], ["Si", 0.8043, 0.2254, 0.7877], ["O", 0.8454, 0.6606, 0.965], ["Si", 0.5047, 0.3266, 0.9488], ["O", 0.0311, 0.1095, 0.7314], ["O", 0.3239, 0.8834, 0.9219], ["O", 0.3347, 0.1565, 0.6364], ["O", 0.521, 0.9903, 0.9626], ["Mg", 0.8138, 0.8276, 0.6572], ["O", 0.8679, 0.8004, 0.8649], ["O", 0.9454, 0.5878, 0.7385], ["O", 0.4776, 0.4931, 0.6355], ["O", 0.3708, 0.6541, 0.8607], ["O", 0.4041, 0.3059, 0.806], ["O", 0.1363, 0.3465, 0.9631], ["O", 0.0974, 0.6143, 0.789], ["O", 0.3415, 0.7064, 0.9633], ["Mg", 0.5074, 0.1777, 0.7086], ["O", 0.9662, 0.9958, 0.9627], ["O", 0.2988, 0.3299, 0.742], ["O", 0.3655, 0.9963, 0.6803], ["N", 0.824, 0.558, 0.8975], ["O", 0.8492, 0.1739, 0.6356], ["O", 0.9971, 0.4926, 0.9668], ["O", 0.9578, 0.145, 0.6833], ["Mg", 0.7351, 0.6948, 0.7177], ["O", 0.4989, 0.2163, 0.7546], ["Si", 0.9726, 0.5459, 0.7045], ["Mg", 0.1673, 0.5212, 0.6613], ["Mg", 0.2194, 0.961, 0.8671], ["Si", 0.8179, 0.9234, 0.9419], ["O", 0.2258, 0.0466, 0.7446], ["Mg", 0.3368, 0.3249, 0.6597], ["Si", 0.3688, 0.0486, 0.7576], ["O", 0.4637, 0.8001, 0.8148], ["O", 0.6614, 0.6258, 0.6765], ["Si", 0.1931, 0.9144, 0.9285], ["O", 0.9931, 0.4832, 0.6382], ["O", 0.0922, 0.9349, 0.8309], ["O", 0.3298, 0.6566, 0.6371], ["Mg", 0.6664, 0.96, 0.8899], ["Mg", 0.8995, 0.0098, 0.7708], ["N", 0.4892, 0.3152, 0.9125], ["Si", 0.7379, 0.5425, 0.6593], ["Mg", 0.7017, 0.1599, 0.9415], ["O", 0.8239, 0.8109, 0.9186], ["N", 0.166, 0.0737, 0.6817], ["Si", 0.5116, 0.9811, 0.6708], ["O", 0.8522, 0.5698, 0.6869]]}, "structure_after_r2scan": {"lattice_angstrom": [[9.228, 5.328, 0.0], [-9.228, 5.328, 0.0], [0.0, 0.0, 45.644]], "sites_fractional": [["Si", 0.9972, 0.4961, 0.6023], ["Si", 0.1671, 0.8369, 0.6013], ["Si", 0.9952, 0.9996, 0.5981], ["Si", 0.1655, 0.332, 0.6009], ["Si", 0.3307, 0.6632, 0.6013], ["Si", 0.3354, 0.1632, 0.5993], ["Si", 0.4931, 0.4958, 0.6002], ["Si", 0.6622, 0.8286, 0.6002], ["Si", 0.5019, 0.9961, 0.6002], ["Si", 0.6674, 0.343, 0.6042], ["Si", 0.8328, 0.6645, 0.5988], ["Si", 0.8329, 0.1669, 0.5987], ["C", 0.164, 0.6673, 0.5886], ["C", 0.3351, 0.9977, 0.5865], ["C", 0.167, 0.1646, 0.5868], ["C", 0.3291, 0.4979, 0.5861], ["C", 0.4976, 0.8297, 0.5864], ["C", 0.4991, 0.3319, 0.5871], ["C", 0.6645, 0.663, 0.5865], ["C", 0.8285, 0.9981, 0.5856], ["C", 0.6662, 0.1706, 0.5887], ["C", 0.8338, 0.4995, 0.5868], ["C", 0.9992, 0.8341, 0.5869], ["C", 0.9997, 0.3325, 0.5862], ["Si", 0.166, 0.6667, 0.5462], ["Si", 0.3337, 0.9991, 0.5452], ["Si", 0.167, 0.1668, 0.5452], ["Si", 0.3321, 0.4993, 0.5453], ["Si", 0.4992, 0.8321, 0.5453], ["Si", 0.5005, 0.3331, 0.5457], ["Si", 0.6657, 0.6655, 0.5453], ["Si", 0.8319, 0.9994, 0.5447], ["Si", 0.6667, 0.1683, 0.546], ["Si", 0.8331, 0.4991, 0.5456], ["Si", 0.0, 0.8333, 0.5451], ["Si", 0.0004, 0.3337, 0.5453], ["C", 0.1667, 0.5, 0.5316], ["C", 0.3333, 0.8333, 0.5316], ["C", 0.1667, 1.0, 0.5316], ["C", 0.3333, 0.3333, 0.5316], ["C", 0.5, 0.6667, 0.5316], ["C", 0.5, 0.1667, 0.5316], ["C", 0.6667, 0.5, 0.5316], ["C", 0.8333, 0.8333, 0.5316], ["C", 0.6667, 1.0, 0.5316], ["C", 0.8333, 0.3333, 0.5316], ["C", 0.0, 0.6667, 0.5316], ["C", 0.0, 0.1667, 0.5316], ["Si", 0.1667, 0.5, 0.4901], ["Si", 0.3333, 0.8333, 0.4901], ["Si", 0.1667, 1.0, 0.4901], ["Si", 0.3333, 0.3333, 0.4901], ["Si", 0.5, 0.6667, 0.4901], ["Si", 0.5, 0.1667, 0.4901], ["Si", 0.6667, 0.5, 0.4901], ["Si", 0.8333, 0.8333, 0.4901], ["Si", 0.6667, 1.0, 0.4901], ["Si", 0.8333, 0.3333, 0.4901], ["Si", 0.0, 0.6667, 0.4901], ["Si", 0.0, 0.1667, 0.4901], ["C", 0.1667, 0.6667, 0.4763], ["C", 0.3333, 0.0, 0.4763], ["C", 0.1667, 0.1667, 0.4763], ["C", 0.3333, 0.5, 0.4763], ["C", 0.5, 0.8333, 0.4763], ["C", 0.5, 0.3333, 0.4763], ["C", 0.6667, 0.6667, 0.4763], ["C", 0.8333, 0.0, 0.4763], ["C", 0.6667, 0.1667, 0.4763], ["C", 0.8333, 0.5, 0.4763], ["C", 0.0, 0.8333, 0.4763], ["C", 0.0, 0.3333, 0.4763], ["Si", 0.1667, 0.6667, 0.4349], ["Si", 0.3333, 0.0, 0.4349], ["Si", 0.1667, 0.1667, 0.4349], ["Si", 0.3333, 0.5, 0.4349], ["Si", 0.5, 0.8333, 0.4349], ["Si", 0.5, 0.3333, 0.4349], ["Si", 0.6667, 0.6667, 0.4349], ["Si", 0.8333, 0.0, 0.4349], ["Si", 0.6667, 0.1667, 0.4349], ["Si", 0.8333, 0.5, 0.4349], ["Si", 0.0, 0.8333, 0.4349], ["Si", 0.0, 0.3333, 0.4349], ["C", 1.0, 0.5, 0.4212], ["C", 0.1667, 0.8333, 0.4212], ["C", 0.0, 0.0, 0.4212], ["C", 0.1667, 0.3333, 0.4212], ["C", 0.3333, 0.6667, 0.4212], ["C", 0.3333, 0.1667, 0.4212], ["C", 0.5, 0.5, 0.4212], ["C", 0.6667, 0.8333, 0.4212], ["C", 0.5, 1.0, 0.4212], ["C", 0.6667, 0.3333, 0.4212], ["C", 0.8333, 0.6667, 0.4212], ["C", 0.8333, 0.1667, 0.4212], ["Si", 1.0, 0.5, 0.3797], ["Si", 0.1667, 0.8333, 0.3797], ["Si", 0.0, 0.0, 0.3797], ["Si", 0.1667, 0.3333, 0.3797], ["Si", 0.3333, 0.6667, 0.3797], ["Si", 0.3333, 0.1667, 0.3797], ["Si", 0.5, 0.5, 0.3797], ["Si", 0.6667, 0.8333, 0.3797], ["Si", 0.5, 1.0, 0.3797], ["Si", 0.6667, 0.3333, 0.3797], ["Si", 0.8333, 0.6667, 0.3797], ["Si", 0.8333, 0.1667, 0.3797], ["C", 0.1667, 0.6667, 0.3659], ["C", 0.3333, 0.0, 0.3659], ["C", 0.1667, 0.1667, 0.3659], ["C", 0.3333, 0.5, 0.3659], ["C", 0.5, 0.8333, 0.3659], ["C", 0.5, 0.3333, 0.3659], ["C", 0.6667, 0.6667, 0.3659], ["C", 0.8333, 0.0, 0.3659], ["C", 0.6667, 0.1667, 0.3659], ["C", 0.8333, 0.5, 0.3659], ["C", 0.0, 0.8333, 0.3659], ["C", 0.0, 0.3333, 0.3659], ["H", 0.1667, 0.6667, 0.3425], ["H", 0.3333, 0.0, 0.3425], ["H", 0.1667, 0.1667, 0.3425], ["H", 0.3333, 0.5, 0.3425], ["H", 0.5, 0.8333, 0.3425], ["H", 0.5, 0.3333, 0.3425], ["H", 0.6667, 0.6667, 0.3425], ["H", 0.8333, 0.0, 0.3425], ["H", 0.6667, 0.1667, 0.3425], ["H", 0.8333, 0.5, 0.3425], ["H", 0.0, 0.8333, 0.3425], ["H", 0.0, 0.3333, 0.3425], ["Si", 0.0008, 0.5024, 0.0028], ["Si", 0.1639, 0.8393, 0.9985], ["Si", 0.9952, 0.9983, 0.9986], ["Si", 0.1655, 0.3354, 0.9991], ["Si", 0.3364, 0.6714, 0.9989], ["Si", 0.3379, 0.1691, 0.9999], ["Si", 0.5035, 0.4959, 0.9988], ["Si", 0.6711, 0.8317, 0.0008], ["Si", 0.5031, 0.9964, 0.9996], ["Si", 0.6674, 0.3309, 0.9992], ["Si", 0.8355, 0.6644, 0.999], ["Si", 0.8377, 0.1704, 0.0044], ["C", 0.1689, 0.6724, 0.0125], ["C", 0.3358, 0.9997, 0.0124], ["C", 0.1663, 0.1666, 0.0114], ["C", 0.3353, 0.5016, 0.0113], ["C", 0.5029, 0.8323, 0.0137], ["C", 0.5022, 0.3326, 0.0147], ["C", 0.6673, 0.6639, 0.0133], ["C", 0.8343, 0.001, 0.0147], ["C", 0.666, 0.1642, 0.0139], ["C", 0.8329, 0.4978, 0.0144], ["C", 0.9995, 0.8355, 0.0134], ["C", 0.0048, 0.3373, 0.016], ["Si", 0.1672, 0.6684, 0.0548], ["Si", 0.3337, 0.9997, 0.0546], ["Si", 0.1663, 0.1665, 0.0543], ["Si", 0.3338, 0.5002, 0.0542], ["Si", 0.5005, 0.8329, 0.0551], ["Si", 0.5009, 0.3335, 0.0553], ["Si", 0.6665, 0.6654, 0.0547], ["Si", 0.8336, 0.9995, 0.0557], ["Si", 0.6655, 0.166, 0.0554], ["Si", 0.8324, 0.4993, 0.0553], ["Si", 0.9997, 0.8337, 0.0547], ["Si", 0.0013, 0.3342, 0.0563], ["C", 0.1667, 0.5, 0.0688], ["C", 0.3333, 0.8333, 0.0688], ["C", 0.1667, 1.0, 0.0688], ["C", 0.3333, 0.3333, 0.0688], ["C", 0.5, 0.6667, 0.0688], ["C", 0.5, 0.1667, 0.0688], ["C", 0.6667, 0.5, 0.0688], ["C", 0.8333, 0.8333, 0.0688], ["C", 0.6667, 1.0, 0.0688], ["C", 0.8333, 0.3333, 0.0688], ["C", 0.0, 0.6667, 0.0688], ["C", 0.0, 0.1667, 0.0688], ["Si", 0.1667, 0.5, 0.1103], ["Si", 0.3333, 0.8333, 0.1103], ["Si", 0.1667, 1.0, 0.1103], ["Si", 0.3333, 0.3333, 0.1103], ["Si", 0.5, 0.6667, 0.1103], ["Si", 0.5, 0.1667, 0.1103], ["Si", 0.6667, 0.5, 0.1103], ["Si", 0.8333, 0.8333, 0.1103], ["Si", 0.6667, 1.0, 0.1103], ["Si", 0.8333, 0.3333, 0.1103], ["Si", 0.0, 0.6667, 0.1103], ["Si", 0.0, 0.1667, 0.1103], ["C", 0.1667, 0.6667, 0.1241], ["C", 0.3333, 0.0, 0.1241], ["C", 0.1667, 0.1667, 0.1241], ["C", 0.3333, 0.5, 0.1241], ["C", 0.5, 0.8333, 0.1241], ["C", 0.5, 0.3333, 0.1241], ["C", 0.6667, 0.6667, 0.1241], ["C", 0.8333, 0.0, 0.1241], ["C", 0.6667, 0.1667, 0.1241], ["C", 0.8333, 0.5, 0.1241], ["C", 0.0, 0.8333, 0.1241], ["C", 0.0, 0.3333, 0.1241], ["Si", 0.1667, 0.6667, 0.1655], ["Si", 0.3333, 0.0, 0.1655], ["Si", 0.1667, 0.1667, 0.1655], ["Si", 0.3333, 0.5, 0.1655], ["Si", 0.5, 0.8333, 0.1655], ["Si", 0.5, 0.3333, 0.1655], ["Si", 0.6667, 0.6667, 0.1655], ["Si", 0.8333, 0.0, 0.1655], ["Si", 0.6667, 0.1667, 0.1655], ["Si", 0.8333, 0.5, 0.1655], ["Si", 0.0, 0.8333, 0.1655], ["Si", 0.0, 0.3333, 0.1655], ["C", 1.0, 0.5, 0.1792], ["C", 0.1667, 0.8333, 0.1792], ["C", 0.0, 0.0, 0.1792], ["C", 0.1667, 0.3333, 0.1792], ["C", 0.3333, 0.6667, 0.1792], ["C", 0.3333, 0.1667, 0.1792], ["C", 0.5, 0.5, 0.1792], ["C", 0.6667, 0.8333, 0.1792], ["C", 0.5, 1.0, 0.1792], ["C", 0.6667, 0.3333, 0.1792], ["C", 0.8333, 0.6667, 0.1792], ["C", 0.8333, 0.1667, 0.1792], ["Si", 1.0, 0.5, 0.2207], ["Si", 0.1667, 0.8333, 0.2207], ["Si", 0.0, 0.0, 0.2207], ["Si", 0.1667, 0.3333, 0.2207], ["Si", 0.3333, 0.6667, 0.2207], ["Si", 0.3333, 0.1667, 0.2207], ["Si", 0.5, 0.5, 0.2207], ["Si", 0.6667, 0.8333, 0.2207], ["Si", 0.5, 1.0, 0.2207], ["Si", 0.6667, 0.3333, 0.2207], ["Si", 0.8333, 0.6667, 0.2207], ["Si", 0.8333, 0.1667, 0.2207], ["C", 0.1667, 0.6667, 0.2345], ["C", 0.3333, 0.0, 0.2345], ["C", 0.1667, 0.1667, 0.2345], ["C", 0.3333, 0.5, 0.2345], ["C", 0.5, 0.8333, 0.2345], ["C", 0.5, 0.3333, 0.2345], ["C", 0.6667, 0.6667, 0.2345], ["C", 0.8333, 0.0, 0.2345], ["C", 0.6667, 0.1667, 0.2345], ["C", 0.8333, 0.5, 0.2345], ["C", 0.0, 0.8333, 0.2345], ["C", 0.0, 0.3333, 0.2345], ["H", 0.1667, 0.6667, 0.2579], ["H", 0.3333, 0.0, 0.2579], ["H", 0.1667, 0.1667, 0.2579], ["H", 0.3333, 0.5, 0.2579], ["H", 0.5, 0.8333, 0.2579], ["H", 0.5, 0.3333, 0.2579], ["H", 0.6667, 0.6667, 0.2579], ["H", 0.8333, 0.0, 0.2579], ["H", 0.6667, 0.1667, 0.2579], ["H", 0.8333, 0.5, 0.2579], ["H", 0.0, 0.8333, 0.2579], ["H", 0.0, 0.3333, 0.2579], ["O", 0.2378, 0.2998, 0.8987], ["Mg", 0.6169, 0.478, 0.888], ["O", 0.5105, 0.9867, 0.6356], ["Si", 0.0198, 0.0257, 0.6971], ["Si", 0.9411, 0.2055, 0.8485], ["Mg", 0.8907, 0.3948, 0.8827], ["Mg", 0.4444, 0.4434, 0.7738], ["O", 0.6384, 0.1007, 0.7978], ["O", 0.328, 0.6568, 0.7545], ["O", 0.9107, 0.3583, 0.6996], ["Si", 0.4703, 0.3004, 0.8398], ["O", 0.8326, 0.1182, 0.7599], ["O", 0.6156, 0.287, 0.8363], ["O", 0.9115, 0.2342, 0.8141], ["O", 0.0446, 0.3692, 0.8615], ["Mg", 0.1938, 0.1371, 0.8225], ["Mg", 0.4475, 0.8417, 0.7766], ["Si", 0.325, 0.2158, 0.8963], ["N", 0.9923, 0.0804, 0.8469], ["O", 0.3595, 0.1831, 0.9644], ["Si", 0.9446, 0.9093, 0.8398], ["N", 0.3358, 0.1656, 0.8599], ["O", 0.7888, 0.1614, 0.8667], ["Si", 0.1866, 0.1448, 0.7505], ["O", 0.5532, 0.5283, 0.7351], ["O", 0.483, 0.8169, 0.684], ["O", 0.9209, 0.3413, 0.9214], ["O", 0.8563, 0.1995, 0.9686], ["O", 0.8128, 0.3579, 0.7785], ["O", 0.8437, 0.8469, 0.8094], ["Mg", 0.4954, 0.6548, 0.6598], ["O", 0.9742, 0.008, 0.6349], ["O", 0.8835, 0.8657, 0.697], ["Mg", 0.464, 0.5859, 0.825], ["Mg", 0.9573, 0.2429, 0.726], ["O", 0.7974, 0.0358, 0.924], ["O", 0.1583, 0.8635, 0.9626], ["O", 0.2967, 0.4743, 0.7954], ["O", 0.3243, 0.9364, 0.7876], ["O", 0.4193, 0.9242, 0.737], ["Si", 0.2067, 0.5179, 0.7727], ["Mg", 0.1575, 0.7881, 0.8098], ["Si", 0.4317, 0.8301, 0.9401], ["O", 0.0692, 0.8032, 0.9033], ["Mg", 0.6224, 0.1087, 0.8409], ["N", 0.6578, 0.3183, 0.9611], ["O", 0.3487, 0.4767, 0.6914], ["O", 0.6875, 0.8358, 0.9653], ["Mg", 0.8358, 0.5019, 0.9418], ["Si", 0.4252, 0.4163, 0.7137], ["Mg", 0.5847, 0.2564, 0.7912], ["O", 0.1168, 0.1145, 0.7826], ["O", 0.1392, 0.618, 0.6955], ["O", 0.66, 0.8192, 0.6357], ["O", 0.1722, 0.8677, 0.6373], ["Si", 0.7799, 0.7005, 0.7879], ["N", 0.1508, 0.3128, 0.6392], ["N", 0.6829, 0.375, 0.6417], ["O", 0.2403, 0.0515, 0.9121], ["Si", 0.4007, 0.7796, 0.8468], ["Si", 0.9963, 0.1644, 0.6485], ["O", 0.0823, 0.3931, 0.7535], ["O", 0.638, 0.1161, 0.6852], ["Mg", 0.7923, 0.2851, 0.6623], ["O", 0.8088, 0.7803, 0.7565], ["O", 0.5266, 0.9281, 0.8616], ["O", 0.8406, 0.6708, 0.6354], ["Si", 0.9409, 0.5283, 0.7732], ["O", 0.891, 0.6321, 0.7911], ["Mg", 0.3305, 0.737, 0.7149], ["Si", 0.9916, 0.3413, 0.952], ["Si", 0.893, 0.7279, 0.8968], ["Mg", 0.2368, 0.4478, 0.8775], ["O", 0.4625, 0.3119, 0.6948], ["O", 0.508, 0.459, 0.8523], ["O", 0.5325, 0.8193, 0.9169], ["O", 0.505, 0.4663, 0.9634], ["O", 0.2551, 0.7924, 0.8463], ["O", 0.6162, 0.5874, 0.7964], ["Si", 0.2519, 0.0094, 0.6589], ["Si", 0.8049, 0.1981, 0.7867], ["O", 0.846, 0.6563, 0.9646], ["Si", 0.5041, 0.3206, 0.9488], ["O", 0.0378, 0.0938, 0.731], ["O", 0.3161, 0.8571, 0.9212], ["O", 0.3385, 0.1518, 0.6359], ["O", 0.5164, 0.9827, 0.9623], ["Mg", 0.8145, 0.8191, 0.6568], ["O", 0.8649, 0.7821, 0.8644], ["O", 0.9473, 0.5686, 0.739], ["O", 0.4754, 0.4854, 0.6352], ["O", 0.3762, 0.6292, 0.8611], ["O", 0.4128, 0.2819, 0.8052], ["O", 0.1367, 0.342, 0.963], ["O", 0.1004, 0.585, 0.789], ["O", 0.345, 0.696, 0.9631], ["Mg", 0.5113, 0.1691, 0.7078], ["O", 0.9686, 0.9915, 0.9627], ["O", 0.308, 0.3095, 0.7417], ["O", 0.3681, 0.9909, 0.6798], ["N", 0.8241, 0.5477, 0.8978], ["O", 0.8507, 0.1673, 0.6358], ["O", 0.9965, 0.4872, 0.9663], ["O", 0.9603, 0.1353, 0.6836], ["Mg", 0.7465, 0.6783, 0.7172], ["O", 0.4995, 0.184, 0.7529], ["Si", 0.971, 0.5289, 0.7048], ["Mg", 0.1641, 0.5116, 0.6597], ["Mg", 0.2286, 0.9404, 0.867], ["Si", 0.8214, 0.9183, 0.9419], ["O", 0.2292, 0.0232, 0.7422], ["Mg", 0.3375, 0.317, 0.6597], ["Si", 0.3666, 0.0162, 0.7559], ["O", 0.4619, 0.7706, 0.8143], ["O", 0.6645, 0.6171, 0.6761], ["Si", 0.1937, 0.8997, 0.9283], ["O", 0.992, 0.4778, 0.6376], ["O", 0.0966, 0.9126, 0.8316], ["O", 0.329, 0.6494, 0.6366], ["Mg", 0.6766, 0.9544, 0.8896], ["Mg", 0.9077, 0.9875, 0.7698], ["N", 0.492, 0.3065, 0.9124], ["Si", 0.7411, 0.5342, 0.6591], ["Mg", 0.6969, 0.1499, 0.9418], ["O", 0.8289, 0.8087, 0.9178], ["N", 0.17, 0.0701, 0.6804], ["Si", 0.5093, 0.9684, 0.6707], ["O", 0.8544, 0.5611, 0.6875]]}, "definitions": "The barrier for holes is the channel's valence edge less the insulator's, and that for electrons is the insulator's conduction edge less the channel's. By our own rule, the glass's valence edge passes over one filled level for every 20 anions, which in oxides usually puts it 0.2 to 0.7 eV under the highest, and with nitrogen can put it further. Its conduction edge passes over up to as many empty levels that are spread over fewer than ten atoms.", "run_times": ["r²SCAN and HSE06 on the channel's crystal (8 atoms): 8 s on 16 vCPUs (Intel Xeon).", "melt, quench and vibrations of the glass with PET-MAD, 6 runs (126 atoms): 2,773 to 2,915 s each on 4 vCPUs (AMD EPYC).", "r²SCAN relaxation of the glass in the DFT code, 6 runs (126 atoms): 111 to 414 s each on 16 vCPUs (AMD EPYC).", "levels of the glass in the DFT code, once with HSE06 and twice with dielectric-dependent PBE0, 6 runs (126 atoms): 285 to 457 s each on 16 vCPUs (AMD EPYC).", "melt and quench of the insulator on the channel with PET-MAD, 10 runs (296 atoms): 785 to 2,644 s each on 16 vCPUs (AMD EPYC, Intel Xeon).", "r²SCAN relaxation of the stack in the DFT code, 10 runs (392 atoms): 193 to 670 s each on 16 vCPUs (AMD EPYC, Intel Xeon)."]}